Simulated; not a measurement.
{"formula": "C22H24Cl4Cu2N6S2", "space_group": "P-1", "property": "Bader charges", "method": {"name": "r²SCAN+rVV10, with Bader's analysis of the density", "program": "our DFT code", "known_error": "In our tests on over 100 crystals, our DFT code's and VASP's mean charges of an element differed by 0.01 e in the median, and by about 0.3 e at most, in perchlorates, where our DFT code's match a calculation with all the electrons."}, "notes": ["Sites are numbered by element in the order of the structure's list, and are given only where an element's atoms differ by 0.05 e or more.", "A Bader charge is not an oxidation state: in a salt it's usually smaller, and in an alloy it also counts how the atoms share the space.", "Our own script averages the atoms' charges, and gives any maximum of the density on a bond between two like atoms of a non-metal or metalloid to those atoms.", "The remaining notes are on the crystal's structure and ground state.", "r²SCAN binds monovalent Cu in halides too weakly against divalent Cu and the metal, by 0.3 to 0.5 eV for each Cu atom in our tests against measurement. So it makes the real CuCl, CuBr and CuI unstable, and halides with less Cu too stable.", "Without a U, the gap in r²SCAN+rVV10 of a compound with moments on an open d shell can be several times too narrow.", "r²SCAN+rVV10 can choose the wrong magnetic order, or give one to a crystal that really has none."], "values": {"mean_charges_e": {"N": -1.32, "H": 0.11, "Cu": 1.02, "C": 0.26, "S": 0.05, "Cl": -0.65}, "charges_of_unlike_sites_e": {"H1": 0.12, "H2": 0.1, "H3": 0.11, "H4": 0.12, "H5": 0.12, "H6": 0.11, "H7": 0.09, "H8": 0.11, "H9": 0.16, "H10": 0.12, "H11": 0.09, "H12": 0.08, "C1": 0.49, "C2": -0.02, "C3": 0.54, "C4": -0.02, "C5": -0.13, "C6": -0.01, "C7": 0.96, "C8": -0.12, "C9": 0.05, "C10": 0.55, "C11": 0.57}, "mean_basin_volumes_Å3": {"N": 15.6, "H": 6.1, "Cu": 11.2, "C": 9.9, "S": 21.7, "Cl": 31.7}}, "structure": {"cell": {"a": 7.639, "b": 7.867, "c": 11.87, "alpha": 85.9, "beta": 76.42, "gamma": 71.8}, "sites": [["N", "2i", 0.1183, 0.5, 0.2847], ["N", "2i", 0.2567, 0.8927, 0.5781], ["N", "2i", 0.3149, 0.5517, 0.0606], ["H", "2i", 0.0269, 0.293, 0.2495], ["H", "2i", 0.1317, 0.1042, 0.4137], ["H", "2i", 0.1445, 0.8271, 0.413], ["H", "2i", 0.2815, 0.2245, 0.5433], ["H", "2i", 0.2847, 0.943, 0.0359], ["H", "2i", 0.2736, 0.9301, 0.8353], ["H", "2i", 0.3197, 0.5272, 0.5021], ["H", "2i", 0.338, 0.6967, 0.8075], ["H", "2i", 0.304, 0.3062, 1.017], ["H", "2i", 0.3676, 0.7446, 0.3221], ["H", "2i", 0.444, 0.8843, 0.1302], ["H", "2i", 0.5097, 0.814, 0.7614], ["Cu", "2i", 0.0342, 0.6334, 0.1467], ["C", "2i", 0.0947, 0.3377, 0.3072], ["C", "2i", 0.153, 0.234, 0.3983], ["C", "2i", 0.1992, 0.5659, 0.3526], ["C", "2i", 0.2366, 0.3008, 0.47], ["C", "2i", 0.2193, 0.7507, 0.3334], ["C", "2i", 0.2594, 0.4684, 0.4468], ["C", "2i", 0.3046, 0.8618, 0.6646], ["C", "2i", 0.3352, 0.8468, 0.1015], ["C", "2i", 0.3608, 0.823, 0.7738], ["C", "2i", 0.3935, 0.3916, 0.0101], ["C", "2i", 0.4189, 0.6627, 0.051], ["S", "2i", 0.1269, 0.8822, 0.2174], ["Cl", "2i", 0.0261, 0.2362, 0.0226], ["Cl", "2i", 0.2723, 0.3409, 0.7675]], "relaxed_in": "r²SCAN+rVV10", "starting_structure": "a measured one from the Crystallography Open Database"}, "ground_state": {"method": "r²SCAN+rVV10", "program": "our DFT code", "energy_above_hull_meV_per_atom": 264, "magnetic_order": "antiferromagnetic"}, "run_times": {"this_property": ["Our DFT code, r²SCAN+rVV10 single point with Bader charges (60 atoms, 75 k-points, spin-polarised): 2.6 min on 16 vCPUs (AMD EPYC)."]}}